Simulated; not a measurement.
{"property": "XPS core-level shifts at a defect", "host": "α-quartz SiO₂", "formula": "SiO2", "space_group": "P3_221", "defect": "As on a site of Si next to Ge on a site of Si", "symbol": "As_Si–Ge_Si(-1)", "charge": -1, "series": ["Core-level shifts of As in α-quartz SiO₂", "Core-level shifts of Ge in α-quartz SiO₂", "Core-level shifts of the host's atoms around a guest on a site of Si next to Ge on a site of Si in α-quartz SiO₂"], "method": "Every value is calculated by DFT, and not measured, in the plane-wave PAW program VASP 6.6.1. The cell has 144 sites, on a lattice from r²SCAN in our DFT code, with one mean-value k-point, a cutoff of 410 eV, a finer grid for the density than usual and the PAW files As_GW, Ge_d_GW, O and Si_GW. The start is the lowest state of this charge in an earlier search of many sites, shapes and spins, in r²SCAN and HSE06. Its relaxation is in the meta-GGA r²SCAN, as a closed shell. That state's bonds, charges and core levels are used to choose at most three atoms, within 5.5 Å of the defect. On that structure, r²SCAN, the screened hybrid HSE06 and the GGA PBEsol give each one's binding energy as the difference of two total energies (ΔSCF), without and with a whole core hole. Its electron leaves the cell, the valence electrons relax, and the atoms and the other core electrons are held. The hole has no spin, and there is no spin–orbit coupling. Such an energy holds a constant of the PAW file, so only its shift is given, from a reference in the same supercell. Our own code aligns each cell with the perfect one by its far atoms' core levels, and takes out the potential of a charged defect's images, as Kumagai and Oba's point charges (Phys. Rev. B 89, 195205) in the crystal's calculated static permittivity. Bader charges are from critic2, with the smooth valence density summed in the whole density's basins, so they can differ from all-electron ones. The warm-ups start from neutral atoms' density, which in a charged cell draws a harmless warning from VASP's mixer (BRMIX).", "definitions": "A positive shift is to a higher binding energy. It's that between two peaks of one sample, with one Fermi level, in the limit of few defects. A defect that moves the Fermi level also moves all the peaks together, which isn't counted. A charged defect's own potential is counted, with no screening by free carriers or by a nearby defect of the other sign. The initial-state part is from the Kohn–Sham core level in the ground state, and the screening part is the rest, which is negative where the electrons screen the hole better than at the reference. The final state is the one that an SCF with a closed shell reached, and there are no satellites, widths or intensities. Few atoms lie beside a dilute defect, so a shift doesn't show that its peak could be seen. A small v is a vacancy.", "lab_check": "This method missed its lab check, whose mark was a mean miss of 25%. On 36 shifts of a host's atom with one or two known bonds changed, r²SCAN's mean miss was 0.63 eV, or 56% of the measured shifts' mean size (59% in HSE06 and 52% in PBEsol). Of the 34 that were measured at 0.3 eV or more, it gave 33 the right sign and 1 almost no shift, but it gave the smaller shift of Si–H in silicon the wrong sign. All are lines of O, C, Si, Ge or As, so no metal's line was checked, and none was measured at a lone defect in a bulk crystal. They are of the same bond at a surface, at an interface or in a film, where its strain, screening and charge differ. Our shift was too large in 13 of the 14 where our defect was charged (mostly O–H), and too small in 15 of the 22 where it was neutral. On 6 shifts between two forms of a guest, mostly in heavily doped or implanted samples, r²SCAN's mean miss was 2.55 eV (89%), with every sign right. Most of that miss is from two shifts in SiO₂ between forms of opposite charge, which it made about 2.5 times too large.", "known_error": "In our tests in r²SCAN, a cell about twice as large moved 35 shifts at 16 charged defects by a mean 0.02 eV (1.5% of their mean size) and at most 0.08, and 12 shifts at 6 neutral ones by a mean 0.04 eV (6%) and at most 0.15, at a deep defect in silicon. A cutoff of 600 eV with harder PAW files for the light elements moved 20 shifts by a mean 0.01 eV (0.7%). Like atoms' core levels in the perfect cells differ by up to 0.04 eV, and mostly by under 0.01, so a shift of under 0.1 eV means little. Searching 61 defects again, with three times the random moves, found a lower state at 7 of their 183 stable charges (4%).", "notes": ["This PAW file for As freezes the shallow 3d shell that holds the hole, which can put its shifts off, above all beside O or F. "], "lines": [{"line": "As 3d", "atom": "As1", "which": "the defect's own As", "neighbours_in_r²SCAN": "4 O at 1.80 to 1.98 Å", "Bader_charge_in_r²SCAN_e": 1.82, "against": "the line of As_Si(+1) in the same crystal", "shift_eV": {"r²SCAN": -4.87, "HSE06": -4.85, "PBEsol": -4.61}, "agreement_between_methods": "The three methods agree on the sign. They span 0.26 eV, or 5% of their mean size.", "parts_in_r²SCAN_eV": {"initial_state": -5.1, "screening": 0.23}, "alignment_and_images_included_in_r²SCAN_eV": -1.46, "reference_sites_in_r²SCAN": [{"neighbours": "4 O at 1.68 Å", "Bader_charge_e": 2.85}]}, {"line": "Ge 2p", "atom": "Ge2", "which": "the defect's own Ge", "neighbours_in_r²SCAN": "4 O at 1.72 to 1.75 Å", "Bader_charge_in_r²SCAN_e": 2.56, "against": "the line of Ge_Si(0) in the same crystal", "shift_eV": {"r²SCAN": -1.16, "HSE06": -1.15, "PBEsol": -1.16}, "agreement_between_methods": "The three methods agree on the sign. They span 0.01 eV, or 1% of their mean size.", "parts_in_r²SCAN_eV": {"initial_state": -1.03, "screening": -0.13}, "alignment_and_images_included_in_r²SCAN_eV": -0.7, "reference_sites_in_r²SCAN": [{"neighbours": "4 O at 1.73 to 1.74 Å", "Bader_charge_e": 2.58}]}, {"line": "O 1s", "atom": "O3", "which": "the O whose bonds the defect changes most, or one of several such, which is on or near a site of its own, 1.7 Å from the nearest part of the defect", "neighbours_in_r²SCAN": "1 Ge at 1.72 Å and 1 As at 1.82 Å", "Bader_charge_in_r²SCAN_e": -1.21, "against": "the line of O in the perfect crystal", "shift_eV": {"r²SCAN": -2.05, "HSE06": -2.04, "PBEsol": -2.0}, "agreement_between_methods": "The three methods agree on the sign. They span 0.05 eV, or 2% of their mean size.", "parts_in_r²SCAN_eV": {"initial_state": -0.99, "screening": -1.06}, "alignment_and_images_included_in_r²SCAN_eV": -0.72, "reference_sites_in_r²SCAN": [{"neighbours": "2 Si at 1.61 to 1.62 Å", "Bader_charge_e": -1.63}]}], "structure_in_r²SCAN": {"shape": "One As lies 0.50 Å from a 4-fold site of Si, with 4 O at 1.80 to 1.98 Å. One Ge lies on a 4-fold site of Si, with 4 O at 1.72 to 1.75 Å. Those two atoms are 3.20 Å apart.", "largest_force_eV_per_Å": 0.02, "triplet_above_the_closed_shell_at_this_structure_and_k_point_eV": 3.68, "nearest_and_most_shifted_atoms": {"columns": "atom, x, y and z (Å from the defect's middle), Bader charge (e), and initial-state shift (eV; As 3d, Ge 2p, O 1s and Si 2p) from its own site in the perfect crystal, or for one of the defect's own atoms from its reference", "rows": ["As1 -1.316 -0.052 -0.905 +1.82 -5.10", "Ge2 1.316 0.052 0.905 +2.56 -1.03", "O3 0.361 0.500 -0.456 -1.21 -0.99", "O4 0.853 -1.465 1.615 -1.47 -0.67", "O5 1.342 1.239 2.190 -1.47 -0.62", "O6 2.974 -0.168 0.388 -1.47 -0.68", "O7 -1.722 1.637 -1.392 -1.42 -1.30", "O8 -0.646 -0.453 -2.695 -1.47 -2.30", "O9 -1.956 0.285 0.941 -1.48 -2.36", "Si10 0.095 -1.845 -2.877 +3.23 -1.38", "Si11 -3.528 0.267 1.150 +3.23 -1.45", "Si12 -0.071 -1.986 2.829 +3.25 -0.73", "Si13 3.908 0.353 -0.820 +3.25 -0.72", "Si14 2.357 2.352 2.759 +3.25 -0.61", "Si15 -2.510 2.292 -2.621 +3.25 -0.94", "O16 -4.425 0.633 -0.173 -1.63 -0.79", "O17 1.216 -1.527 -4.023 -1.63 -0.99", "O18 -3.787 1.405 2.295 -1.63 -1.00"]}, "references": {"As_Si(+1)": "One As lies on a 4-fold site of Si, with 4 O at 1.68 Å.", "Ge_Si(0)": "One Ge lies on a 4-fold site of Si, with 4 O at 1.73 to 1.74 Å."}, "primitive_cell_Å": ["4.9192 0.0000 0.0000", "-2.4596 4.2602 0.0000", "0.0000 0.0000 5.4160"], "supercell_matrix": [[-2, 1, 0], [-2, -3, 0], [2, 1, 2]], "nearest_image_Å": 13}, "run_times": ["r²SCAN relaxation in VASP, with core levels and a triplet's single point, 3 runs (144 atoms): 960 to 1,355 s each on 16 vCPUs (AMD EPYC).", "r²SCAN relaxation of the perfect cell in VASP, with core levels (144 atoms): 308 s on 16 vCPUs (AMD EPYC).", "r²SCAN single point in VASP, and its Bader charges in critic2, 4 runs (144 atoms): 246 to 493 s each on 16 vCPUs (AMD EPYC).", "r²SCAN single points without a core hole and with each, in VASP, from a semilocal warm-up, 4 runs (144 atoms): 367 to 802 s each on 16 vCPUs (AMD EPYC).", "HSE06 single point without a core hole, in VASP, from a semilocal warm-up, 4 runs (144 atoms): 564 to 977 s each on 16 vCPUs (AMD EPYC, Intel Xeon).", "HSE06 single point with a core hole, in VASP, from a semilocal warm-up, 6 runs (144 atoms): 628 to 1,044 s each on 16 vCPUs (AMD EPYC).", "PBEsol single points without a core hole and with each, in VASP, from a semilocal warm-up, 4 runs (144 atoms): 124 to 468 s each on 16 vCPUs (AMD EPYC).", "PBEsol single point without a core hole, in VASP, from a semilocal warm-up (144 atoms): 79 s on 16 vCPUs (Intel Xeon)."]}